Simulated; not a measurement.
{"formula": "CrCmO4", "space_group": "I4_122", "property": "relaxed structure and formation energy", "method": {"name": "r²SCAN+U (U = 1 eV on Cr)", "program": "dft", "known_error": "On oxides and halides with a U in our tests, it missed measured formation enthalpies by 0.03 eV per atom and volumes by 1% on average."}, "notes": ["DFT took every step of the relaxation. No distortion of lower symmetry was looked for, except any that an order of spins or orbitals brings, so the crystal may be unstable against one.", "The values with spin–orbit coupling rest on a further run, with no atom moved and the spins started along c. All the others leave it out. With Pa to Cm we haven't tested the coupling's effect on the formation energy against measurement, and it can differ much between functionals and between programs.", "The hull is built from a list of measured and predicted phases of these elements, in the same method. Most of those were relaxed by a learned potential and then loosely by DFT, which in a few left the potential's cell as it was.", "The energies of the metals with a U, and of O₂, F₂ and Cl₂, each have a shift that is fitted to measured formation enthalpies.", "The density takes Cm's mass number as 247.", "Nearly all the compounds of Cm from which the hull is built are copies of like elements' compounds, so a missing competing phase is likelier than usual.", "Curium has no stable isotope, so this crystal is radioactive.", "In our tests on oxides, the gap in r²SCAN with a U missed measured ones by 0.5 eV on average, and was about as often too wide as too narrow.", "r²SCAN+U can choose the wrong magnetic order, or give one to a crystal that really has none.", "With a U, an order of the d orbitals can distort a crystal far more than it really does."], "caution": "Some of these results are doubtful; see the notes after them.", "structure": {"cell": {"a": 7.269, "c": 6.382}, "sites": [["Cr", "4a", 0, 0, 0], ["Cm", "4b", 0, 0, 0.5], ["O", "16g", 0.0047, 0.6805, 0.4194]], "relaxed_in": "r²SCAN+U (U = 1 eV on Cr)", "before_relaxation": {"source": "a guess, made by putting other elements into another crystal's structure, with its cell estimated from like compounds, by learned potentials and a fit to DFT's volumes", "space_group": "I4_1/amd", "origin_choice": 2, "cell": {"a": 7.279, "c": 6.365}, "sites": [["Cr", "4a", 0, 0.75, 0.125], ["Cm", "4b", 0, 0.25, 0.375], ["O", "16h", 0, 0.0705, 0.7016]]}}, "values": {"formation_energy_eV_per_atom": -2.672, "energy_above_hull_meV_per_atom": 0, "band_gap_eV": 0.36, "gap_is_direct": false, "least_direct_gap_eV": 0.57, "density_g_per_cm3": 7.15, "volume_Å3_per_atom": 14.05, "magnetic_order": "ferromagnetic", "kind_of_order_is_decided_in_this_method": true, "net_moment_μB_per_formula_unit": 8.0, "formation_energy_with_spin_orbit_eV_per_atom": -2.662, "band_gap_with_spin_orbit_eV": 0.31, "dimensions_of_bonding": 3, "is_polar": false, "nearest_neighbours_Å": {"Cr–O": 1.7, "Cm–O": 2.38}, "neighbours": {"Cr": "4 O at 1.70 Å [CrO₄ tetrahedron, angles 101 to 116°]", "Cm": "8 O (4 at 2.38 and 4 at 2.48 Å)", "O": "1 Cr at 1.70 Å and 2 Cm at 2.38 and 2.48 Å"}, "shortest_distances_of_other_pairs_Å": {"Cr–Cm": 3.19, "Cr–Cr": 3.97, "Cm–Cm": 3.97}, "lowest_mixture_of_other_formulas": [{"formula": "CrCm2O6", "space_group": "C2/c", "share_of_atoms": 0.625, "formation_energy_eV_per_atom": -2.869, "structure_is_by_analogy": true}, {"formula": "Cr3Cm2O12", "space_group": "Fddd", "share_of_atoms": 0.236, "formation_energy_eV_per_atom": -2.325, "structure_is_by_analogy": true}, {"formula": "Cr2O3", "space_group": "R-3c", "share_of_atoms": 0.139, "formation_energy_eV_per_atom": -2.375, "structure_is_from": "the Materials Project"}], "energy_above_that_mixture_meV_per_atom": 0}, "notes_on_the_results": {"notes": ["The crystal's structure is within 0.1 Å of space group I4_1/amd.", "The crystal's relaxation began in space group I4_1/amd with 12 atoms in the primitive cell, and didn't keep that symmetry.", "Through its 4 O, Cr shares edges with 2 Cm, and corners with 4 Cm. Through its 8 O, Cm shares edges with 2 Cr and 4 Cm, and corners with 4 Cr.", "The formation energy is relative to Cr's fitted energy, antiferromagnetic distorted double hcp Cm and O₂'s fitted energy.", "Another structure of this formula, one built by analogy with a form of CrUO₄, in space group Pbcn, lies 4 meV per atom above the crystal, which counts as a tie, and its volume is about 8% smaller.", "Occupations of the d shells' natural orbitals, out of 1 for each spin, with U = 1 eV on Cr: Cr, majority 0.95, 0.48, 0.43, 0.41, 0.39 and minority 0.37, 0.36, 0.35, 0.31, 0.25.", "The electrons with a U may settle in several states, and this is the lowest that a search found in this cell. The orbitals with a U have less symmetry than the starting structure, and the atoms were free to follow.", "The band gap is indirect, from the zone-boundary point k = (0.5, 0.5, 0.5) to a point near k = (0.33, 0.33, 0). Both edges of the gap belong to the majority spin. The least direct gap within one spin lies at the zone-boundary point k = (0.5, 0, 0.5). Here k is in the reciprocal axes of the conventional cell.", "Spin–orbit coupling changes the gap by at most a third, and on average narrows the direct gaps by under a third of the least one, so the bands are taken not to be inverted by it."]}, "run_times": {"relaxation_and_ground_state": ["r²SCAN+U single point, 21 runs (spin-polarised): from 15 s (12 atoms, 3×3×3 k-mesh, light settings) to 2.0 min (24 atoms, 32 k-points, light settings) on 4 vCPUs (Intel Xeon), summing to 17 min.", "r²SCAN+U single point, 6 runs (spin-polarised, light settings): from 28 s (24 atoms, 32 k-points) to 91 s (48 atoms, 16 k-points) on 16 vCPUs (Intel Xeon), summing to 4.6 min.", "r²SCAN+U search for the lowest filling of the orbitals, 3 runs (12 atoms, 3×3×3 k-mesh, spin-polarised, light settings): 16 s to 3.2 min each on 4 vCPUs (Intel Xeon), summing to 6.2 min.", "r²SCAN+U relaxation, 7 runs (spin-polarised): from 33 s (12 atoms, 5×5×5 k-mesh, 2 steps) to 13 min (48 atoms, 64 k-points, 5 steps) on 16 vCPUs (Intel Xeon), summing to 25 min.", "r²SCAN+U single point with band energies, 2 runs (12 atoms, 256 k-points, spin-polarised): 44 s (bands at 56 k-points) and 68 s (bands at 96 k-points) on 16 vCPUs (Intel Xeon).", "r²SCAN+U single point with band energies (12 atoms, 4×4×4 k-mesh, bands at 16 k-points, spin-polarised): 54 s on 4 vCPUs (Intel Xeon).", "r²SCAN+U+SOC single point with band energies, 2 runs (12 atoms, 4×4×4 k-mesh): 63 s (bands at 16 k-points) and 4.6 min (with a search for the band edges over many further k-points) on 16 vCPUs (Intel Xeon).", "Together these used 12 vCPU-hours."]}}